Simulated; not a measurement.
{"formula": "SrPdCuGa2", "space_group": "I-4m2", "property": "electric field gradients and quadrupole couplings", "method": {"name": "r²SCAN", "program": "our DFT code", "known_error": "In our tests on 74 crystals, 83 quadrupole couplings of various elements lay typically 10% from the measured ones, and within 25% four times in five, though small ones can be far off."}, "notes": ["The gradients are for atoms at rest. Vzz is the tensor's principal value of largest size. A coupling is the size of eQVzz/h, for the isotope's tabulated quadrupole moment Q (Stone, IAEA, INDC(NDS)-0833, 2021).", "The gradient at Pd is what is left of large parts that cancel. In our repeats of gradients over 0.3 × 10²¹ V/m² that passed our other checks, our DFT code's and VASP's sizes differed by over a quarter at 3 of 36 sites of Pd and 12 of 55 of Pt."], "caution": "Some of these results are doubtful; see the notes after them.", "values": {"sites": {"Sr": {"Vzz_1e21_V_per_m2": -2.58, "asymmetry": 0.0, "isotope": "87Sr", "quadrupole_coupling_size_MHz": 19.0, "highest_NQR_line_MHz": 3.17}, "Pd": {"Vzz_1e21_V_per_m2": 7.19, "asymmetry": 0.0, "isotope": "105Pd", "quadrupole_coupling_size_MHz": 115, "highest_NQR_line_MHz": 34.4}, "Cu": {"Vzz_1e21_V_per_m2": 1.4, "asymmetry": 0.0, "Vzz_axis": "along c", "isotope": "63Cu", "quadrupole_coupling_size_MHz": 7.44, "highest_NQR_line_MHz": 3.72}, "Ga": {"Vzz_1e21_V_per_m2": 2.83, "asymmetry": 0.07, "isotope": "69Ga", "quadrupole_coupling_size_MHz": 11.7, "highest_NQR_line_MHz": 5.85}}}, "structure": {"cell": {"a": 4.45, "c": 9.943}, "sites": [["Sr", "2a", 0, 0, 0], ["Pd", "2c", 0, 0.5, 0.25], ["Cu", "2d", 0, 0.5, 0.75], ["Ga", "4e", 0, 0, 0.364]], "relaxed_in": "r²SCAN", "starting_structure": "a calculated one from the Alexandria database"}, "ground_state": {"method": "r²SCAN", "program": "our DFT code", "energy_above_hull_meV_per_atom": 46, "magnetic_order": "none"}, "notes_on_the_results": {"notes": ["By Löwdin's projections, Cu's d orbitals hold 9.71 electrons, and dxy + dx²−y² − (dxz + dyz)/2 − dz² is −0.02, with z along the axis of Vzz. These counts move charge from anions to cations, so they compare only between sites with like neighbours, and to about 0.03 electron. A positive imbalance makes Vzz more positive, but uneven p orbitals, which aren't counted, often outweigh it.", "At Sr, Pd and Ga, a coarser mesh of k-points may change the gradient by up to a quarter, or by 0.04 × 10²¹ V/m² where it is small."]}, "run_times": {"this_property": ["Our DFT code, r²SCAN single point with electric field gradients, 2 runs (5 atoms): 43 s (2,025 k-points) and 74 s (3,888 k-points) on 4 vCPUs (Intel Xeon).", "Our DFT code, r²SCAN single point (5 atoms, 864 k-points): 21 s on 4 vCPUs (AMD EPYC).", "Together these used 9.2 vCPU-minutes."]}}